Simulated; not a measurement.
{"formula": "In3CrCl6", "space_group": "R-3c", "property": "refractive index and optical absorption", "method": {"name": "r²SCAN+U+rVV10 by independent particles, moved to HSE06's gap, without excitons, local fields, phonons or spin–orbit coupling", "program": "dft", "known_error": "We have no test on magnets, and in our tests on 54 other crystals with direct gaps over 1.2 eV, it missed the refractive index measured below the gap by 3% on average."}, "notes": ["In a magnet one shift for all transitions is crude, and those within an ion's own shell, which colour many such crystals, are missing.", "Spin–orbit coupling, which is left out, may change the gap and this spectrum.", "The onsets share the error of HSE06's gap. In our tests on 44 magnetic insulators of 3d metals, HSE06 missed the measured gap, mostly an edge of absorption, by 0.7 eV on average, and was usually too wide.", "Coordinates of k are in the reciprocal axes of the conventional cell.", "The remaining notes are on the crystal's structure and ground state.", "In our tests on five chlorides and bromides, the gap in r²SCAN with a U was up to 1.5 eV too narrow.", "r²SCAN+U+rVV10 can choose the wrong magnetic order, or give one to a crystal that really has none."], "caution": "The crystal's structure or ground state is in some doubt; see the notes after the results.", "structure": {"cell": {"a": 11.913, "c": 13.546}, "sites": [["In", "18e", 0.3761, 0, 0.25], ["Cr", "6b", 0, 0, 0], ["Cl", "36f", 0.0197, 0.17, 0.3972]], "relaxed_in": "r²SCAN+U+rVV10 (U = 1 eV on Cr)", "starting_structure": "a calculated one from the Alexandria database"}, "values": {"refractive_index_at_long_wavelengths": 2.21, "electronic_permittivity": 4.87, "refractive_index_at_589_nm": 2.49, "refractive_index_at_589_nm_by_polarisation": {"across c": 2.51, "along c": 2.45}, "birefringence_at_long_wavelengths": 0.062, "birefringence_at_589_nm": 0.068, "abbe_number": null, "onset_of_direct_absorption_at_1_per_μm_eV": 2.38, "onset_above_band_gap_eV": 0.19, "onset_of_direct_absorption_at_10_per_μm_eV": 2.48, "direct_absorption_at_589_nm_per_μm": 0, "efficiency_of_an_ideal_solar_cell_0.5_μm_thick_by_direct_absorption_percent": 13.7}, "ground_state": {"method": "r²SCAN+U+rVV10", "program": "dft", "energy_above_hull_meV_per_atom": 52, "magnetic_order": "ferromagnetic", "kind_of_order_is_decided_in_this_method": false}, "notes_on_the_results": {"notes": ["Every transition is moved up by 0.76 eV, which makes the least direct gap 2.31 eV, as in HSE06. The band gap in HSE06 is 2.19 eV, and without phonons nothing is absorbed between the two.", "The transition across r²SCAN+U+rVV10's least direct gap, at the zone-boundary point k = (0.5, 0.5, 0), is forbidden or nearly so: its Kane energy 2|p|²/m is under 0.01 eV. The first transition at that point whose mean Kane energy is 1 eV or more lies 1.86 eV higher.", "The polarisations' onsets lie close together: their spread, from where one reaches 1 per μm to where all do, is 0.04 eV.", "Up to 9 eV, the mean ε₂, smoothed by 0.1 eV, has peaks of 4.8 at 2.6 eV, 4.9 at 4.9 eV and 7.7 at 6.4 eV.", "The mean index rises by 0.7299 from 656 to 486 nm, for an Abbe number of 2.0, which doesn't count, since the crystal absorbs at or near those wavelengths.", "Sunlight (AM1.5G) offers 10.8 mA/cm² above the band gap of 2.19 eV, of which a film 500 nm thick on a mirror, with no reflection at its front, absorbs 7.9 by direct transitions. With only the radiative loss of a perfect absorber with that gap, a film's efficiency would be 13.7%.", "The remaining notes are on the crystal's structure and ground state.", "The magnetic order is undecided, since the lowest states are too close to rank with confidence.", "The gap depends on the order: in r²SCAN+U+rVV10 and on the same k-points, another state, with opposed spins and no net moment, has a gap that is 0.09 eV wider."]}, "run_times": {"this_property": ["HSE06 single point with band energies (20 atoms, 3×3×3 k-mesh, bands at 3 k-points, spin-polarised): 2.5 min on 16 vCPUs (Intel Xeon).", "r²SCAN+U+rVV10 single point with independent-particle optics (20 atoms, 128 k-points, 207 bands, k·p interpolation between the k-points, spin-polarised): 2.2 min on 16 vCPUs (Intel Xeon).", "r²SCAN+U+rVV10 single point with independent-particle optics (20 atoms, 128 k-points, 1 k-point for the optics, 47 empty bands, spin-polarised): 1.8 min on 16 vCPUs (Intel Xeon).", "Together these used 1.8 vCPU-hours."]}}